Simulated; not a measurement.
{"formula": "MgRu2O8", "space_group": "P1", "property": "electronic permittivity and Born charges", "method": {"name": "HSE06 perturbation theory, with the ions held, on the structure from r²SCAN+rVV10, in its magnetic order", "program": "dft", "known_error": "In our tests of HSE06 on 15 magnetic insulators, beside four in which it gave no value or didn't finish, the electronic permittivity was typically 6% from the measured one, and no crystal's mean error was much over 10%, except in two compounds of Eu, whose values were 20 and 51% too high, but no tested crystal had a moment on a 4d or 5d metal."}, "notes": ["The indices and the reflectance, at normal incidence, hold well below the gap and above the vibrations, and the polarisability is by Clausius and Mossotti's relation. A single permittivity is a mean over directions, and the single index and the reflectance follow from the mean electronic permittivity. The principal indices are listed lowest first, and the birefringence is their spread.", "Tensors have x along a and y in the plane of a and b, and a Born tensor is that of the atom at its site's listed position, with a row for each direction of the field. An element's sites are numbered in the structure's order.", "The structure's stability wasn't tested in HSE06.", "The remaining notes are on the crystal's structure and ground state.", "Without a U, the gap in r²SCAN+rVV10 of a compound with moments on an open d shell can be several times too narrow.", "r²SCAN+rVV10 can choose the wrong magnetic order, or give one to a crystal that really has none."], "caution": "Some of these results are doubtful; see the notes after them.", "values": {"electronic_permittivity": 6.72, "refractive_index": 2.59, "principal_refractive_indices": [1.895, 2.097, 3.489], "birefringence": 1.593, "reflectance_below_the_gap": 0.196, "electronic_polarisability_Å3_per_formula_unit": 28.0, "electronic_permittivity_tensor": [[5.2, -1.37, 2.02], [-1.37, 5.5, -3.3], [2.02, -3.3, 9.45]], "born_charges_e": [{"site": "Mg", "mean": 1.98, "tensor": [[2.86, 0.89, -1.07], [-0.29, 2.27, 0.82], [0.27, 0.18, 0.8]]}, {"site": "Ru1", "mean": 1.99, "tensor": [[2.44, 0.61, -1.29], [0.81, 2.04, 0.67], [-1.38, -0.22, 1.5]]}, {"site": "Ru2", "mean": 3.73, "tensor": [[3.4, -0.01, -0.61], [0.43, 3.82, -0.51], [-0.44, -0.07, 3.97]]}, {"site": "O1", "mean": -0.27, "tensor": [[-1.55, 0.02, 2.13], [0.91, -0.23, -1.71], [-0.45, -0.09, 0.98]]}, {"site": "O2", "mean": -0.92, "tensor": [[-1.33, -0.87, -0.87], [0.39, 0.27, 0.13], [-1.82, -1.21, -1.7]]}, {"site": "O3", "mean": -1.28, "tensor": [[0.13, 0.28, 0.32], [-1.66, -2.13, 1.13], [2.29, 2.52, -1.85]]}, {"site": "O4", "mean": -0.96, "tensor": [[-1.28, 0.31, -0.28], [-0.47, -0.63, 0.43], [2.16, -0.75, -0.97]]}, {"site": "O5", "mean": 0.86, "tensor": [[0.54, -0.48, 0.63], [-0.7, 0.51, -0.65], [1.84, -1.33, 1.53]]}, {"site": "O6", "mean": -1.79, "tensor": [[-2.1, -1.1, -0.81], [-0.08, -0.76, 0.33], [-1.97, -1.54, -2.52]]}, {"site": "O7", "mean": -2.19, "tensor": [[-0.57, 0.85, 0.39], [-0.51, -4.44, 0.1], [1.0, 2.56, -1.56]]}, {"site": "O8", "mean": -1.15, "tensor": [[-2.54, -0.51, 1.46], [1.18, -0.72, -0.74], [-1.49, -0.06, -0.18]]}]}, "structure": {"cell": {"a": 5.471, "b": 5.574, "c": 6.873, "alpha": 70.9, "beta": 72.42, "gamma": 67.31}, "sites": [["Mg", "1a", 0, 0, 0], ["Ru", "1a", 0.3112, 0.2655, 0.4913], ["Ru", "1a", 0.6865, 0.6615, 0.0789], ["O", "1a", 0.0498, 0.2632, 0.7068], ["O", "1a", 0.2395, 0.1875, 0.3024], ["O", "1a", 0.3554, 0.5736, 0.4053], ["O", "1a", 0.3842, 0.8596, -0.0062], ["O", "1a", 0.5913, 1.0347, 0.5695], ["O", "1a", 0.7882, 0.7722, 0.2443], ["O", "1a", 0.773, 0.314, 0.1177], ["O", "1a", 0.9264, 0.7649, 0.8604]], "relaxed_in": "r²SCAN+rVV10", "starting_structure": "a calculated one from the Materials Project"}, "ground_state": {"method": "r²SCAN+rVV10", "program": "dft", "energy_above_hull_meV_per_atom": 245, "magnetic_order": "ferromagnetic", "kind_of_order_is_decided_in_this_method": false}, "notes_on_the_results": {"notes": ["Where the gap without exact exchange is narrow or closed, as it is here, HSE06's electronic permittivity can be far off.", "The remaining notes are on the crystal's structure and ground state.", "The crystal's relaxation moved far from the starting structure.", "The crystal's strongest bonds, judged by their lengths, formed layers before its relaxation, and now form a three-dimensional network.", "Started from a learned potential's guess instead, DFT relaxes the crystal into another form, with space group P1 and 13.56 Å³ per atom, which is 43 meV per atom lower.", "Another structure of this formula, one from the Materials Project in space group C2/m, lies 84 meV per atom below the crystal.", "The ground state leaves out spin–orbit coupling, which is strong on Ru, and can change or remove the moments, and with them the order and any gap."]}, "run_times": {"this_property": ["HSE06 single point (11 atoms, 48 k-points, spin-polarised): 61 s on 16 vCPUs (AMD EPYC).", "HSE06 DFPT permittivity and Born charges with their ground state (11 atoms, 48 k-points, 4×4×4 k-mesh for the field's response in a reduced basis, 288-point k-mesh for the sum of the electric susceptibility, 18-point k-mesh for the exact exchange in that response, spin-polarised): 34 min on 32 vCPUs (AMD EPYC).", "Together these used 18 vCPU-hours."]}}